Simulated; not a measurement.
{"formula": "CaPd9Sn2", "space_group": "P4/mmm", "property": "Mössbauer parameters", "of": {"nucleus": "119Sn"}, "method": {"name": "r²SCAN", "program": "dft", "known_error": "In our tests its isomer shifts missed 27 measured ones by 0.12 mm/s on average, and its splittings were typically a quarter off, and too large for tin(II)."}, "notes": ["The parameters are for atoms at rest. Velocities are for the γ ray of 23.87 keV. The splitting has the sign of eQVzz, for the excited level's tabulated quadrupole moment Q of −132 mb (Stone, IAEA, INDC(NDS)-0833, 2021).", "The isomer shift is against CaSnO₃ or SnO₂, from the density at the nucleus by a straight line that is fitted to the measured shifts of 27 sites. How well it ranks similar crystals hasn't been tested.", "Spin–orbit coupling is left out, which can move the gradients at and beside Sn. In our tests it moved some heavy elements' by next to nothing, and Bi's in Bi₂Se₃ by over half."], "values": {"sites": {"Sn": {"isomer_shift_mm_per_s": 1.72, "quadrupole_splitting_mm_per_s": 0.16, "Vzz_1e21_V_per_m2": -1.91, "asymmetry": 0, "Vzz_axis": "along c"}}}, "structure": {"cell": {"a": 4.05, "c": 11.997}, "sites": [["Ca", "1a", 0, 0, 0], ["Pd", "1c", 0.5, 0.5, 0], ["Pd", "2e", 0, 0.5, 0.5], ["Pd", "2h", 0.5, 0.5, 0.337], ["Pd", "4i", 0, 0.5, 0.1763], ["Sn", "2g", 0, 0, 0.3351]], "relaxed_in": "r²SCAN", "starting_structure": "a calculated one from the Alexandria database"}, "ground_state": {"method": "r²SCAN", "program": "dft", "energy_above_hull_meV_per_atom": 21, "magnetic_order": "none"}, "notes_on_the_results": {"notes": ["By Löwdin's projections, Sn's valence shell holds 1.43 s and 2.44 p electrons, of which the p orbital along the axis of Vzz holds 0.83 electrons, and the two across it 0.81 each on average. These counts move charge from anions to cations, so they compare only between sites with like neighbours, and to about 0.03 electron. In our tests an imbalance of under 0.2 electron followed the gradient poorly. In a few test crystals an s electron was worth about +3.6 mm/s of shift, and a p electron −0.4."]}, "run_times": {"this_property": ["r²SCAN single point with electric field gradients (12 atoms, 968 k-points): 14 s on 16 vCPUs (AMD EPYC).", "r²SCAN single point with electric field gradients (12 atoms, 432 k-points): 28 s on 4 vCPUs (AMD EPYC).", "r²SCAN single point (12 atoms, 432 k-points): 36 s on 4 vCPUs (AMD EPYC).", "Together these used 8.0 vCPU-minutes."]}}